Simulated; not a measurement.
{"formula": "BaSrBiSbO6", "space_group": "R3", "property": "Seebeck coefficient against doping and temperature", "of": {"carriers": "holes"}, "method": {"name": "Boltzmann equation at a constant relaxation time, on HSE06's bands with spin–orbit coupling, as our own script fitted them to its levels and r²SCAN's", "program": "The DFT code and BoltzTraP2 26.3.1", "known_error": "In our only tests with gaps over 1 eV in r²SCAN, on three oxides and TiCoSb, whose gaps reach 2.2 eV, it fell short of all 14 measured coefficients, typically by a third."}, "notes": ["BoltzTraP2 interpolated the bands from 567 k-points that symmetry leaves distinct, and misses further points near the edges by about 1 meV.", "Each mass is that of one parabolic band with as many holes and the same conductivity or Seebeck coefficient.", "The values without an axis are for grains of all orientations side by side.", "While one sign of carrier conducts, the coefficient depends on how the relaxation time changes with energy, and not on its length. The second set of values has scattering in proportion to the density of states, which in doped crystals missed measurements by more, nearly always falling short, and sometimes had the wrong sign.", "The highest power factor is sought among the dopings of 10¹⁷ to 10²¹ per cm³ that give the coefficient the carriers' own sign, and leave the Fermi level within 0.5 eV of the gap.", "Doping only moves the Fermi level in the static crystal's bands, which is crude at 10²¹ per cm³. Phonon drag and polarons are left out, and whether the crystal can be so doped or so heated isn't calculated.", "The remaining notes are on the crystal's structure and ground state.", "With spin–orbit coupling a gap in r²SCAN is usually too narrow, so it needn't be nearer the real one than the gap without."], "values": {"net_doping_per_cm3": [1e+18, 1e+19, 1e+20, 1e+21], "seebeck_coefficient_microvolt_per_K": {"300 K": [635, 438, 245, 78], "600 K": [711, 513, 315, 123], "900 K": [744, 546, 348, 150]}, "seebeck_coefficient_with_scattering_by_density_of_states_microvolt_per_K": {"300 K": [580, 382, 197, 76], "600 K": [685, 487, 293, 121], "900 K": [733, 534, 338, 149]}, "seebeck_coefficient_by_axis_microvolt_per_K": {"a": {"300 K": [636, 439, 246, 79], "600 K": [712, 514, 316, 124], "900 K": [745, 546, 348, 150]}, "c": {"300 K": [633, 435, 243, 78], "600 K": [710, 511, 314, 123], "900 K": [744, 545, 347, 150]}}, "conductivity_over_relaxation_time_1e18_per_ohm_m_s": {"300 K": [0.033, 0.33, 3.3, 30], "600 K": [0.031, 0.31, 3.1, 29], "900 K": [0.029, 0.29, 2.9, 27]}, "conductivity_over_relaxation_time_by_axis_1e18_per_ohm_m_s": {"a": {"300 K": [0.034, 0.34, 3.3, 31], "600 K": [0.032, 0.32, 3.1, 30], "900 K": [0.03, 0.3, 3.0, 28]}, "c": {"300 K": [0.032, 0.32, 3.1, 28], "600 K": [0.029, 0.29, 2.9, 27], "900 K": [0.027, 0.27, 2.7, 25]}}, "fermi_level_below_the_valence_band_top_eV": {"300 K": [-0.13, -0.07, 0.0, 0.11], "600 K": [-0.31, -0.19, -0.06, 0.1], "900 K": [-0.5, -0.32, -0.14, 0.08]}, "conductivity_mass_in_electron_masses": {"300 K": [0.86, 0.86, 0.86, 0.93], "600 K": [0.92, 0.92, 0.92, 0.98], "900 K": [0.97, 0.98, 0.98, 1.0]}, "seebeck_mass_in_electron_masses": {"300 K": [3.0, 3.0, 3.0, 2.7], "600 K": [2.7, 2.7, 2.7, 2.3], "900 K": [2.3, 2.3, 2.3, 2.0]}, "highest_power_factor_over_relaxation_time_1e10_W_per_m_K2_s": {"300 K": 25, "600 K": 48, "900 K": 63}, "doping_at_that_power_factor_per_cm3": {"300 K": 4e+20, "600 K": 6e+20, "900 K": 7e+20}, "seebeck_coefficient_at_that_power_factor_microvolt_per_K": {"300 K": 146, "600 K": 170, "900 K": 179}, "gap_of_these_bands_eV": 2.81}, "structure": {"cell": {"a": 6.05, "c": 14.47}, "sites": [["Ba", "3a", 0, 0, 0], ["Sr", "3a", 0, 0, 0.4884], ["Bi", "3a", 0, 0, 0.7485], ["Sb", "3a", 0, 0, 0.2491], ["O", "9b", 0.0333, 0.5758, 0.9984], ["O", "9b", 0.1036, 0.3654, 0.8382]], "relaxed_in": "r²SCAN", "starting_structure": "a calculated one from the Materials Project"}, "ground_state": {"method": "r²SCAN", "program": "dft", "energy_above_hull_meV_per_atom": 21, "magnetic_order": "none"}, "notes_on_the_results": {"notes": ["The bands are r²SCAN's, corrected by a fit to HSE06's own levels at 51 k-points. Near the edges the fit misses a point that is left out of it by about 1 meV, on average.", "The bands have a gap of 2.81 eV, against a gap of 2.27 eV in r²SCAN with spin–orbit coupling.", "Within 0.3 eV of their top, the valence bands have maxima at the zone-boundary point k = (0, 0.5, 1) (3 valleys). Here k is in the reciprocal axes of the conventional cell. Valleys with a barrier of under 15 meV between them count as one.", "The remaining notes are on the crystal's structure and ground state.", "Without spin–orbit coupling, a wide gap in r²SCAN of an oxide of Bi is typically within about 10% of the measured edge of absorption."]}, "run_times": {"this_property": ["r²SCAN+SOC single point with band energies, 7 runs (10 atoms, 4×4×4 k-mesh): from 8 s (bands at 6 k-points) to 36 s (bands at 142 k-points) on 16 vCPUs, summing to 2.8 min.", "Gaussian-process model of a hybrid's correction to the bands, 3 runs: 2 s each on 4 vCPUs (Intel Xeon), summing to 6 s.", "HSE06+SOC single point with band energies, 2 runs (10 atoms, 3×3×3 k-mesh, light settings): 2.2 min (bands at 20 k-points) and 2.7 min (bands at 25 k-points) on 16 vCPUs (AMD EPYC).", "BoltzTraP2, band interpolation and Boltzmann transport (10 atoms, 4 bands, 567 irreducible k-points): 6 s on 4 vCPUs (Intel Xeon).", "BoltzTraP2, band interpolation and search for valleys (10 atoms, 4 bands, 567 irreducible k-points): 4 s on 4 vCPUs (Intel Xeon).", "Together these used 2.1 vCPU-hours."]}}